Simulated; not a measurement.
{"formula": "Mg3TeO6", "space_group": "R-3", "property": "point defect", "of": {"defect": "Mn on Mg's site"}, "method": {"name": "DD-RSH-CAM supercell at one k-point, with the atoms held where r²SCAN left them after a search in PBEsol, and corrected for its size", "program": "VASP 6.6.1, with our DFT code for the band gap and the permittivities, and pydefect 0.10.1 for the correction", "known_error": "Only four levels of V to Ni in semiconductors were checked, which were 0.5 eV from measured ones on average and up to 1.2."}, "notes": ["Charges from +3 to −3 were calculated, in a supercell of 80 atoms whose images lie 10.3 Å apart. There, at one mean-value k-point, away from Γ, VASP relaxed 41 defect structures with PBEsol, and then, with r²SCAN, the best at each charge that the defect held. A relaxation stops, often at its first step in the second functional, once it is predicted to gain under 4 meV more in the first or 8 meV in the second, and that gain is counted. One that runs out of steps may have up to 50 meV left. The size correction (after Kumagai and Oba) uses a static permittivity of 7.6 to 9.2 by axis.", "Only the nearest neighbours are listed, so longer bonds may be left out.", "The remaining notes are on the crystal's structure and ground state.", "The gap in r²SCAN is typically 20 to 30% too narrow, by our tests."], "caution": "Some of these results are doubtful; see the notes after them.", "structure": {"cell": {"a": 8.6, "c": 10.323}, "sites": [["Mg", "18f", 0.0404, 0.2654, 0.2111], ["Te", "3a", 0, 0, 0], ["Te", "3b", 0, 0, 0.5], ["O", "18f", 0.025, 0.1857, 0.8844], ["O", "18f", 0.0291, 0.2017, 0.4006]], "relaxed_in": "r²SCAN", "starting_structure": "a calculated one from the Materials Project"}, "values": {"host_band_gap_eV": 7.23, "stable_charges": [2, 1, 0, -2], "transition_levels": [{"charges": "+2/+1", "above_valence_band_eV": 1.18, "below_conduction_band_eV": 6.05}, {"charges": "+1/0", "above_valence_band_eV": 2.91, "below_conduction_band_eV": 4.32}, {"charges": "0/-2", "above_valence_band_eV": 6.87, "below_conduction_band_eV": 0.36}]}, "ground_state": {"method": "r²SCAN", "program": "our DFT code", "energy_above_hull_meV_per_atom": 0, "magnetic_order": "none"}, "notes_on_the_results": {"notes": ["VASP then ran DD-RSH-CAM on seven of the defect's structures and on the perfect cell, with the atoms held. Those are the states that were stable in r²SCAN or might become so, with any other spin that lay lowest in PBEsol but that neither of the two could hold, and the hybrid hasn't tested any other charge. The valence-band top is the perfect cell's highest level, moved by r²SCAN's step from its k-point to the true top, and the gap of 7.2 eV is DD-RSH-CAM's by our DFT code. These values leave out spin–orbit coupling, which hardly changes the ground state's gap. DD-RSH-CAM's share of exact exchange falls from 100% at short range to 32% at long range, which is the inverse of the crystal's electronic permittivity, and is half way between at 0.3 Å.", "As the Fermi level rises through the gap, the defect's charge goes from +2 to +1, then 0, then −2. (+2/+1) lies 1.18 eV above the valence-band top and 6.05 eV below the conduction-band bottom. (+1/0) lies 2.91 eV above the valence-band top and 4.32 eV below the conduction-band bottom. (0/−2) lies 6.87 eV above the valence-band top and 0.36 eV below the conduction-band bottom. It takes more than one electron at once (negative U), and there the charge −1 lies 3.21 eV higher.", "Counting from the valence-band top, the study from r²SCAN's energies, in HSE06's gap of 5.1 eV, has (+2/+1) at 1.61 eV; (+1/0) at 2.66 eV. That puts (+2/+1) 3.49 eV and (+1/0) 2.44 eV below HSE06's conduction-band bottom.", "At a charge of +2, with three unpaired electrons and 84% of the atoms' spin on one Mn, it has 6 O at 1.88 to 2.05 Å, where Mg had 6 O at 2.02 to 2.27 Å. At a charge of +1, with four unpaired electrons and 94% of the atoms' spin on one Mn, it has 6 O at 1.95 to 2.36 Å, where Mg had 6 O at 2.02 to 2.27 Å. At a charge of 0, with five unpaired electrons and 97% of the atoms' spin on one Mn, it has 6 O at 2.06 to 2.33 Å, where Mg had 6 O at 2.02 to 2.27 Å. At a charge of −2, with five unpaired electrons and 97% of the atoms' spin on one Mn, it has 6 O at 1.95 to 2.44 Å, where Mg had 6 O at 2.02 to 2.27 Å.", "At a charge of −1 at least one starting structure didn't settle, or rearranged the whole cell, and is left out. Where Mn has a partly filled d or f shell, its levels are less sure, since its structures and spins come from semilocal functionals, and a hybrid too can misplace such a shell.", "In the study in r²SCAN, the last electron at a charge of −2 is bound hardly more deeply, if at all, than one that traps itself in the perfect crystal, which gains 0.49 eV with its self-interaction avoided. So it may belong or pass to the host, and that charge may not be stable. In our tests on nine oxides of Zn, Cd or main-group metals, DD-RSH-CAM's gap was always wider than the measured one, by 0.7 eV on average. So this gap may be too wide, and levels may lie nearer one edge or both than is given.", "The remaining notes are on the crystal's structure and ground state.", "Learned potentials relaxed some other structures of this formula and put them higher, and DFT didn't calculate them, so one may still be lower."]}, "run_times": {"this_property": ["Our DFT code, r²SCAN DFPT permittivity and Born charges with their ground state (20 atoms, 54 k-points, further k-points of its own for the field's response): 11 s on 16 vCPUs (AMD EPYC).", "Our DFT code, RPA@r²SCAN dielectric matrix at one q-point with its ground state (20 atoms, 4 k-points, 919 empty bands, 150 eV screening cutoff): 11 s on 16 vCPUs (AMD EPYC).", "Our DFT code, DD-RSH-CAM single point (20 atoms, 3×3×3 k-mesh): 16 s on 16 vCPUs (AMD EPYC).", "Our DFT code, DD-RSH-CAM's screened stand-in single point with band energies (20 atoms, 3×3×3 k-mesh, bands at 2 k-points): 50 s on 16 vCPUs (AMD EPYC).", "Our DFT code, r²SCAN single point (20 atoms, 54 k-points): 5 s on 4 vCPUs (AMD EPYC 9R45).", "Our DFT code, HSE06 single point with band energies (20 atoms, 3×3×3 k-mesh, bands at 2 k-points): 34 s on 16 vCPUs (AMD EPYC).", "Our DFT code, r²SCAN single point with band energies (20 atoms, 108 k-points, bands at 4 k-points): 10 s on 4 vCPUs (AMD EPYC).", "Our DFT code, r²SCAN DFPT Γ-point phonons, permittivity and Born charges with their ground state (20 atoms, 54 k-points, further k-points of its own for the field's response): 30 s on 16 vCPUs (AMD EPYC).", "pydefect, finite-size charge corrections, 50 runs: 2 to 4 s each on 4 vCPUs, summing to 2.0 min.", "Its runs, timed or not, include those on the perfect crystal, and the semilocal search for the defect's structures."]}}